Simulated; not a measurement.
{"formula": "Ba2WO3F4", "space_group": "Cc", "property": "band gap under pressure", "method": {"name": "r²SCAN, from cells of slightly less and more volume with the shape and atoms relaxed, at 0 K", "program": "dft", "known_error": "In our tests of r²SCAN on nine mostly stiff crystals without moments, the gap's dE/d ln V was on average 1.0 eV from the measured one and its dE/dP 7 meV per GPa, though a soft crystal's error per GPa can be many times that."}, "notes": ["The slopes leave out spin–orbit coupling, which can change them.", "The remaining notes are on the crystal's structure and ground state.", "In a wide-gap oxide of Ti, V, Nb, Ta, Mo or W, the gap in r²SCAN is typically 0 to 15% below the measured edge of absorption, by our tests.", "With spin–orbit coupling a gap in r²SCAN is usually too narrow, so it needn't be nearer the real one than the gap without."], "structure": {"cell": {"a": 11.481, "b": 9.438, "c": 7.186, "beta": 126.06}, "sites": [["Ba", "4a", 0, 0.1181, 0], ["Ba", "4a", 0.2076, 0.3246, 0.6716], ["W", "4a", 0.3827, 0.031, 0.5483], ["O", "4a", 0.0583, 0.4077, 0.1783], ["O", "4a", 0.2833, 0.1835, 0.3929], ["O", "4a", 0.3674, 0.0607, 0.7919], ["F", "4a", 0.0022, 0.1507, 0.3785], ["F", "4a", 0.1886, 0.0834, 0.893], ["F", "4a", 0.32, 0.4628, 0.0567], ["F", "4a", 0.4619, 0.1664, 0.1905]], "relaxed_in": "r²SCAN", "starting_structure": "a calculated one from the Materials Project"}, "values": {"gap_slope_with_pressure_meV_per_GPa": 19.8, "gap_slope_with_log_volume_eV": -1.26, "least_direct_gap_slope_with_log_volume_eV": -1.3, "hydrostatic_bulk_modulus_GPa": 63.9}, "ground_state": {"method": "r²SCAN", "program": "dft", "energy_above_hull_meV_per_atom": 0, "band_gap_eV": 4.24, "band_gap_with_spin_orbit_eV": 4.13, "magnetic_order": "none"}, "notes_on_the_results": {"notes": ["With 2% less and more volume (steps of 0.02 in ln V), and the shape and atoms relaxed, the pressure changes by +1.35 and −1.20 GPa, which is a bulk modulus of 63.9 GPa. Each 1% of volume changes a by 0.41%, b by 0.34% and c by 0.18%, and the angles too.", "The r²SCAN gap changes by +25 meV when squeezed and by −25 meV when stretched, so dE/d ln V is −1.26 eV and dE/dP is 19.8 meV per GPa.", "The least direct gap changes by +26 meV when squeezed and by −26 meV when stretched, so its dE/d ln V is −1.30 eV and its dE/dP is 20.3 meV per GPa."]}, "run_times": {"this_property": ["r²SCAN relaxation in a fixed cell, 7 runs (20 atoms, 120 k-points): from 27 s (3 steps) to 42 s (6 steps) on 16 vCPUs (AMD EPYC), summing to 4.1 min.", "r²SCAN single point with band energies, 3 runs (20 atoms, 32 k-points): from 13 s (bands at 49 k-points) to 15 s (bands at 48 k-points) on 16 vCPUs (AMD EPYC), summing to 42 s.", "Together these used 77 vCPU-minutes."]}}